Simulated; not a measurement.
{"formula": "Ti3Sb", "space_group": "Pmmn", "property": "Mössbauer parameters", "of": {"nucleus": "121Sb"}, "method": {"name": "r²SCAN", "program": "dft", "known_error": "In our tests its isomer shifts missed 16 measured ones by 0.5 mm/s on average, and its quadrupole couplings missed 83 measured ones of various elements, three of them Sb's, by 10% in the median."}, "notes": ["The parameters are for atoms at rest. Velocities are for the γ ray of 37.13 keV. The coupling is eQVzz, for the ground level's tabulated quadrupole moment Q of −543 mb (Stone, IAEA, INDC(NDS)-0833, 2021).", "The hyperfine field rests on the calculated magnetic order, leaves out its orbital and dipolar parts, and isn't given as a value. At Sb in Pd₂MnSb it was 15% too large (Phys. Rev. C 13, OSTI 7362589).", "The isomer shift is against InSb, from the density at the nucleus by a straight line that is fitted to the measured shifts of 16 sites. In our tests that line put InSb itself at +0.47 mm/s, and not at zero. How well it ranks similar crystals hasn't been tested.", "Spin–orbit coupling is left out, which can move the gradients at and beside Sb. In our tests it moved some heavy elements' by next to nothing, and Bi's in Bi₂Se₃ by over half.", "The gradients are those of the magnetic state, whose order, uneven filling of the orbitals or slight distortion can give a site a gradient or an asymmetry that the structure's symmetry forbids.", "The remaining notes are on the crystal's structure and ground state.", "r²SCAN can give a metal moments that are too large, or that the real one lacks, and can choose the wrong order."], "caution": "The crystal's structure or ground state is in some doubt; see the notes after the results.", "values": {"sites": {"Sb": {"isomer_shift_mm_per_s": 2.81, "quadrupole_coupling_mm_per_s": -1.48, "Vzz_1e21_V_per_m2": 3.37, "asymmetry": 0.16, "Vzz_axis": "along c", "contact_hyperfine_field_T": null}}}, "structure": {"origin_choice": 2, "cell": {"a": 4.777, "b": 5.698, "c": 5.239}, "sites": [["Ti", "2a", 0.25, 0.25, 0.1474], ["Ti", "4e", 0.25, 0.5004, 0.6412], ["Sb", "2b", 0.25, 0.75, 0.1587]], "relaxed_in": "r²SCAN", "starting_structure": "a calculated one from the Open Quantum Materials Database"}, "ground_state": {"method": "r²SCAN", "program": "dft", "energy_above_hull_meV_per_atom": 61, "magnetic_order": "antiferromagnetic"}, "notes_on_the_results": {"notes": ["At Sb the calculation gives a contact hyperfine field of size 0.6 T.", "By Löwdin's projections, Sb's valence shell holds 1.51 s and 3.90 p electrons, of which the p orbital along the axis of Vzz holds 1.28 electrons, and the two across it 1.31 each on average. These counts move charge from anions to cations, so they compare only between sites with like neighbours, and to about 0.03 electron. In our tests an imbalance of under 0.2 electron followed the gradient poorly. In a few test crystals an s electron was worth about −19 mm/s of shift, and a p electron +1.", "The remaining notes are on the crystal's structure and ground state.", "The crystal lies 61 meV per atom above another structure of this formula, a measured one (COD 1531827) in space group Pm-3n."]}, "run_times": {"this_property": ["r²SCAN single point with electric field gradients, 2 runs (16 atoms, spin-polarised): 86 s (660 k-points) and 87 s (336 k-points) on 16 vCPUs (Intel Xeon).", "r²SCAN single point (16 atoms, 336 k-points, spin-polarised): 50 s on 16 vCPUs (Intel Xeon).", "Together these used 59 vCPU-minutes."]}}